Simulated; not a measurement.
{"formula": "NiGeS3", "space_group": "Amm2", "property": "one free layer's structure and bands, and the energy to peel it off the crystal", "method": {"name": "r²SCAN+rVV10, with HSE06 for the gap that is marked so", "program": "dft", "known_error": "In our tests its exfoliation energies lay within the wide scatter of measurements for three crystals and 35% under the one measurement for a fourth, the gaps of 11 monolayers were on average a fifth narrower than tunnelling spectra give on a substrate (which itself narrows them), and the ionisation energies of three dichalcogenides were within 0.15 eV of the usual values on a substrate, so that with the narrow gaps their affinities came out 0.4 to 0.6 eV too large, while wide-gap BN's ionisation energy was 1.5 eV too small. Those tests were all without HSE06."}, "notes": ["A layer's two faces differ, and the crystal's layers all point one way, so the free layer's energy includes that of the field across it, which the crystal lacks.", "Here k is in the reciprocal vectors of the layer's cell.", "The layer is polar, so its ionisation energies and affinities are for its lower face and then its upper one, by the heights in its structure.", "The layer's values leave out spin–orbit coupling.", "The layer was relaxed with about 14 Å of vacuum between its images, keeping its symmetry, and wasn't tested for distortions or unstable vibrations. Its cell is converged to about 0.3% by its stress, with any steps made between relaxations in fixed cells.", "The space group and the ground state are the bulk crystal's, as are the sizes of the errors in the later notes, though their warnings about the method hold for the layer too."], "caution": "Some of these results are doubtful; see the notes after them.", "structure": {"free_layer": {"layer_group_in_its_standard_setting": "pmm2", "cell": {"a": 3.332, "b": 6.245, "gamma": 90.0}, "columns": ["element", "x", "y", "height_Å"], "atoms": [["Ni", 0.0, 0.0, 1.161], ["Ge", 0.5, 0.5, -0.008], ["S", 0.0, 0.5, -1.453], ["S", 0.5, 0.2236, 1.453], ["S", 0.5, 0.7764, 1.453]], "relaxed_in": "r²SCAN+rVV10"}, "bulk_crystal": {"cell": {"a": 3.332, "b": 6.245, "c": 11.984}, "sites": [["Ni", "2a", 0, 0, 0], ["Ge", "2b", 0.5, 0, 0.401], ["S", "2a", 0, 0, 0.2805], ["S", "4e", 0.5, 0.2244, 0.0234]], "relaxed_in": "r²SCAN+rVV10", "starting_structure": "a calculated one from the Alexandria database"}}, "values": {"exfoliation_energy_meV_per_Å2": 10.9, "exfoliation_energy_meV_per_atom": 45, "exfoliation_energy_from_a_better_stacking_meV_per_Å2": 12.2, "layer_band_gap_eV": 0.73, "layer_gap_is_direct": false, "layer_least_direct_gap_eV": 0.86, "layer_valence_top_at": "Γ", "layer_conduction_bottom_at": "a point near k = (0.28, 0.5)", "layer_band_gap_hse06_eV": 2.1, "layer_ionisation_energy_eV": [5.65, 5.99], "layer_electron_affinity_eV": [4.92, 5.26], "layer_step_in_vacuum_level_eV": 0.34, "layer_magnetic_order": "none", "layer_thickness_between_outermost_nuclei_Å": 2.91, "layer_strain_when_freed_percent": 0.0, "layer_spacing_in_the_crystal_Å": 5.99, "shortest_contact_between_layers_Å": 3.36}, "ground_state": {"method": "r²SCAN+rVV10", "program": "dft", "energy_above_hull_meV_per_atom": 124, "magnetic_order": "none"}, "notes_on_the_results": {"notes": ["By an estimate from runs of rigid layers, the crystal would gain 1.3 meV/Å² by sliding its layers to another stacking.", "Where the edges lie is less sure than the gap, since other valleys may come close.", "In HSE06, by the DFT code, at the same positions and without spin–orbit coupling or a dipole correction, the layer's gap is 2.10 eV, indirect by 0.52 eV. The crystal's gap in HSE06 is 2.02 eV.", "The shortest contact between the crystal's layers is Ni–S, which may be partly a chemical bond, unlike those in the van der Waals crystals of our tests.", "The remaining notes are on the crystal's structure and ground state.", "Another structure of this formula, one built by analogy with a form of PdGeS₃, in space group C2/m, lies 92 meV per atom below the crystal.", "At its size, the gap in r²SCAN+rVV10 is typically 20 to 40% too narrow, by our tests, and can be under half the real one."]}, "run_times": {"this_property": ["r²SCAN+rVV10 single point, 8 runs (5 atoms): from 8 s (50 k-points, cell with vacuum) to 43 s (350 k-points) on 4 vCPUs (Intel Xeon), summing to 2.5 min.", "r²SCAN+rVV10 relaxation in a fixed cell, 3 runs (5 atoms, 50 k-points, cell with vacuum, 5 steps): 27 to 28 s each on 4 vCPUs (Intel Xeon), summing to 82 s.", "r²SCAN+rVV10 single point with band energies (5 atoms, 50 k-points, bands at 95 k-points, cell with vacuum): 9 s on 16 vCPUs (Intel Xeon).", "r²SCAN+rVV10 single point with band energies, 2 runs (5 atoms, 50 k-points, cell with vacuum): 10 s (bands at 15 k-points) and 10 s (bands at 10 k-points) on 4 vCPUs (Intel Xeon).", "HSE06 single point with band energies (5 atoms, 64 k-points, bands at 2 k-points, cell with vacuum): 19 s on 32 vCPUs (Intel Xeon).", "HSE06 single point with band energies (5 atoms, 150 k-points, bands at 4 k-points): 25 s on 16 vCPUs (Intel Xeon).", "Together these used 36 vCPU-minutes."]}}